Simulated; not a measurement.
{"formula": "La5In4", "space_group": "C2/m", "property": "magnetic ground state among collinear orders", "method": {"name": "r²SCAN", "program": "dft", "known_error": "On metals with no moment on V to Ni or in an f shell in our tests, it told rightly whether a magnet has a net moment or is an antiferromagnet in 4 of 7, gave moments to 7 of 18 that have no magnetic order, and made weak magnets' moments several times too large. Its competing phases and elements may have used any of our builds. Put on one zero, their energies agreed within 0.13 meV per atom in nine of ten, but about one magnetic run in fifty ended in another state."}, "notes": ["The moments are spins alone, and a site's is that within a sphere whose radius is about 0.4 of its atom's shortest bond.", "A label such as La1 counts that element's sites, in the structure's order.", "The polarisation is averaged over about 0.1 eV."], "caution": "Some of these results are doubtful; see the notes after them.", "structure": {"cell": {"a": 11.773, "b": 5.007, "c": 11.255, "beta": 114.2}, "sites": [["La", "2a", 0, 0, 0], ["La", "4i", 0.0919, 0, 0.3907], ["La", "4i", 0.2502, 0, 0.8232], ["In", "4i", 0.3765, 0, 0.3877], ["In", "4i", 0.4401, 0, 0.1593]], "relaxed_in": "r²SCAN", "starting_structure": "a calculated one from the Alexandria database"}, "values": {"magnetic_order": "ferromagnetic", "kind_of_order_is_decided_in_this_method": true, "net_moment_μB_per_formula_unit": 1.22, "magnetisation_T": 0.047, "site_moments_μB": {"La1": 0.13, "La2": 0.1, "La3": 0.09}, "spin_polarisation_at_fermi_level_percent": 47, "list_of_orders": [{"order": "parallel spins", "energy_meV_per_magnetic_atom": 0}, {"order": "no moments", "energy_meV_per_magnetic_atom": 5.4}]}, "ground_state": {"method": "r²SCAN", "program": "dft", "energy_above_hull_meV_per_atom": 34}, "notes_on_the_results": {"notes": ["By their coarse meshes of k-points, the list's energies can be several meV off.", "DFT often gives a metal weak moments that the real one lacks, so this one's may not be real.", "This is the lowest state found from eight collinear starts. The list's distances and energies, per La, are from rougher runs with fewer k-points, on the structure relaxed from parallel spins. With the two compared states relaxed and with the full k-points, the best other state lies 5.5 meV per La higher."]}}